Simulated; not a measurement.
{"formula": "SnO2", "space_group": "P4_2/mnm", "property": "point defect", "of": {"defect": "Hf on Sn's site"}, "method": {"name": "r²SCAN supercell at one k-point, searched from several starting structures in PBEsol, relaxed in VASP, given its energies by single points in our DFT code, corrected for its size, and set against HSE06's band edges, with VASP's changes of energy in a larger supercell of 144 atoms", "program": "VASP 6.6.1 for the supercells' structures, with our DFT code for their energies, our DFT code for the band edges and the permittivity, and pydefect 0.10.1 for the correction", "known_error": "This sort of defect wasn't checked systematically, but donors' levels deeper than 0.1 eV were 0.4 eV from measured ones on average, and anion vacancies' 0.6 eV; formation energies were 0.5 eV off for Schottky and Frenkel pairs, nearly all in halides, and a like calculation of neutral oxygen vacancies was 0.8 eV off; those tests had no larger supercell. All those tests but the oxygen vacancies' had VASP's energies for the supercells, and not our DFT code's. The cells weren't relaxed again in our DFT code, which would usually change the energies only slightly."}, "notes": ["Charges from +2 to −2 were calculated, in a supercell of 72 atoms whose images lie 9.5 Å apart. There, at one mean-value k-point, away from Γ, VASP relaxed 17 defect structures with PBEsol, and then, with r²SCAN, the best at each charge that the defect held. A relaxation stops, often at its first step in the second functional, once it is predicted to gain under 4 meV more in the first or 8 meV in the second, and that gain is counted. One that runs out of steps may have up to 50 meV left. The size correction (after Kumagai and Oba) uses a static permittivity of 9.6 to 11.9 by axis.", "Where Hf has a partly filled d or f shell, its levels are less sure, since r²SCAN misplaces such a shell.", "O₂ is taken as no richer than at 1000 K and 1 bar, and all else is at 0 K.", "An electron that might trap itself beside it wasn't sought. Only the nearest neighbours are listed, so longer bonds may be left out. HSE06 often makes so wide a gap too narrow, by a few tenths of an eV or, in the widest, by over 2 eV, so levels may lie further from one edge or both than is given, and one just inside the true gap may be missed. The edges' error also passes into the formation energies of charged states, and of those with a shallow or localised carrier.", "The remaining notes are on the crystal's structure and ground state.", "The gap of an oxide of Zn, Cd, In or tetravalent Sn in r²SCAN is often half the real one."], "caution": "Some of these results are doubtful; see the notes after them.", "values": {"host_band_gap_eV": 2.84, "stable_charges": [0], "transition_levels": [], "formation_energy_with_fermi_level_at_valence_band_top_eV": {"0": 0.33}, "formation_energy_with_fermi_level_in_mid_gap_eV": 0.33, "growth_for_these_energies": {"favours_the_defect": "most", "chemical_potentials_from_elements_at_0_K_eV": {"Hf": -5.8, "Sn": 0.0}, "in_equilibrium_with": ["solid HfO₂ from the Materials Project"]}}, "structure": {"cell": {"a": 4.76, "c": 3.201}, "sites": [["Sn", "2a", 0, 0, 0], ["O", "4f", 0.3059, 0.3059, 0]], "relaxed_in": "r²SCAN", "starting_structure": "a measured one from the Crystallography Open Database"}, "ground_state": {"method": "r²SCAN", "program": "our DFT code", "energy_above_hull_meV_per_atom": 0, "magnetic_order": "none"}, "notes_on_the_results": {"notes": ["Aligned by the mean electrostatic potential, HSE06's valence-band top lies 0.90 eV below r²SCAN's, and its conduction-band bottom 0.15 eV above r²SCAN's, whose gap is 1.80 eV with the supercell's settings. These values leave out spin–orbit coupling, which hardly changes the ground state's gap. Unless it is said below, a deep level stays put while those edges move, so its depth changes by that edge's shift.", "The formation energies and levels are from single points in our DFT code with r²SCAN, at the same k-point, on the structures that VASP relaxed: the perfect cell's and the defect's at charges of +2 and 0, and also as the trapped hole distorts it. The elements' energies are our DFT code's too, as the chemical potentials are. The structures, the spins, the orbitals that decide which states count, the changes in the larger supercell and the relaxation that follows a capture are VASP's. So are r²SCAN's own gap and band edges above, and the energy by which the perfect crystal traps a carrier, which therefore compares only roughly with the energies here.", "With r²SCAN, VASP also relaxed the states that are stable or nearly so in a larger supercell, of 144 atoms whose images lie 13.5 Å apart, and corrected them likewise. That changed their energies by +0.01 eV at +1 with the hole trapped and 0.00 eV at 0. The results include those changes, while the structures, the relaxation that follows a capture and any other state's energy are the first cell's. Counting from the valence-band top, the first cell alone gave (+1/0) at 0.24 eV. Not all of that is settled.", "At a charge of 0, it has 6 O at 2.07 Å, where Sn had 6 O at 2.06 Å. At a charge of +1 the defect has the localised hole. 74% of its orbital is on one O. The O's 2 bonds to Sn, of 2.07 Å, lengthen by 0.09 Å, and its bond to Hf, of 2.07 Å, lengthens by 0.18 Å.", "At a charge of +2 it or the atoms near it can rearrange, but the best such structure that was found misses being stable by 0.59 eV where it comes nearest: it has 6 O at 1.95 to 2.22 Å, where Sn had 6 O at 2.06 Å, and lies 0.4 Å off the site, and one O atom has moved 1.0 Å off its site.", "The following capture's numbers are only for information, and aren't settled, since the energy of one of its two charges isn't. At a charge of +1 the defect can capture an electron from the conduction-band bottom, which frees 2.61 eV. The atoms then move, by 2.9 amu^½ Å in mass-weighted distance, and give 1.01 eV to phonons, so the emission peaks at 1.60 eV. Of that relaxation, 0.30 eV is the correction for the cell's size, mostly for the ions' polarisation beyond it. The motion and its forces are only those within the cell. By the forces that set off that motion, the phonons' mean energy is 48 meV, and so the Huang–Rhys factor is 21. That makes the band 0.52 eV wide at half its height in the cold, and 0.61 eV at 300 K. The two states' parabolas cross 0.64 eV up, which is the classical barrier to capture without light. Any error in HSE06's gap passes into these energies.", "A hole traps itself beside it by 0.23 eV, and in the perfect crystal by 0.19 eV, both by VASP, so the defect hardly binds it, and the energy and levels at a charge of +1 aren't counted.", "These numbers aren't settled, and are only for information. With the Fermi level at the valence-band top, the formation energy came out at 0.69 eV at a charge of +2 and 0.10 eV at +1. A localised carrier's energy is from an orbital of the distorted cell without it, and moves with its band edge from r²SCAN to HSE06. Counted from the valence-band top, the runs put the level (+1/0) at 0.23 eV."]}, "run_times": {"this_property": ["Our DFT code, r²SCAN single point, 5 runs: from 2 s (6 atoms, 175 k-points) to 56 s (72 atoms, 1 k-point) on 4 vCPUs, summing to 2.3 min.", "Our DFT code, HSE06 single point (6 atoms, 175 k-points): 9 s on 16 vCPUs (AMD EPYC).", "Our DFT code, r²SCAN single point with band energies, 2 runs (6 atoms, 250 k-points): 5 s (bands at 4 k-points) and 15 s (bands at 22 k-points) on 4 vCPUs.", "Our DFT code, r²SCAN DFPT Γ-point phonons, permittivity and Born charges with their ground state (6 atoms, 192 k-points, further k-points of its own for the field's response): 4 s on one H100 GPU.", "pydefect, finite-size charge corrections, 21 runs: 2 to 6 s each on 4 vCPUs, summing to 52 s.", "Its runs, timed or not, include those on the perfect crystal, and any on an element, but not those behind its hull of competing phases."]}}